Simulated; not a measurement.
{"series": "The ions of MH3(NHtBu), in the gas", "what_changes": "the central atom, M", "about": "These values are gathered from the members' own records, and the series may have further members that aren't given here. A pair of members is compared in the methods that have both. The methods disagree on it if two put it in opposite orders, each by more than any stated margin, and it's otherwise too close to tell if one is within that margin. Signs are counted likewise. A percentage is null where the mean size is within the margin. Agreement between methods doesn't show that they're right.", "quantities": [{"quantity": "the vertical ionisation energy, in eV", "methods_and_checks": ["Single points in PySCF, in a triple-zeta basis with diffuse functions (quadruple zeta for CCSD(T)), on ωB97X-D3(BJ) structures, with a shared spin–orbit shift and, unless the value is vertical, zero-point energy. A member may never have been made. The check that follows covers only the members that are marked as within it. On 58 measured vertical ionisation energies of main-group molecules (all closed-shell, and mostly halides, hydrides and organics), ωB97M-V is off by a mean of 0.14 eV (1.3%), which passes the limit of 3% that was set beforehand, as do its trends."], "members": [{"member": "SiH3(NHtBu)", "ωB97M-V": 8.8, "PBE0-D3(BJ)": 8.58, "r²SCAN-D4": 8.47, "B2GP-PLYP-D3(BJ)": 8.79, "CCSD(T)": 8.89}, {"member": "GeH3(NHtBu)", "ωB97M-V": 8.57, "PBE0-D3(BJ)": 8.37, "r²SCAN-D4": 8.28, "B2GP-PLYP-D3(BJ)": 8.56, "CCSD(T)": 8.64}, {"member": "SnH3(NHtBu)", "ωB97M-V": 8.39, "PBE0-D3(BJ)": 8.19, "r²SCAN-D4": 8.12, "B2GP-PLYP-D3(BJ)": 8.37, "CCSD(T)": 8.46}], "agreement": {"margin": 0.05, "all methods": {"on_each_member's_sign": {"agree": 3, "disagree": 0}, "on_each_pair's_order": {"agree": 3, "disagree": 0}}, "PBE0-D3(BJ) against ωB97M-V": {"on_each_member's_sign": {"agree": 3, "disagree": 0}, "on_each_pair's_order": {"agree": 3, "disagree": 0}, "mean_difference": -0.207, "mean_absolute_difference_as_percent_of_the_mean_size": 2.4, "mean_absolute_difference_in_changes_between_members_as_percent_of_their_mean_size": 4.9}, "r²SCAN-D4 against ωB97M-V": {"on_each_member's_sign": {"agree": 3, "disagree": 0}, "on_each_pair's_order": {"agree": 3, "disagree": 0}, "mean_difference": -0.297, "mean_absolute_difference_as_percent_of_the_mean_size": 3.5, "mean_absolute_difference_in_changes_between_members_as_percent_of_their_mean_size": 14.6}, "B2GP-PLYP-D3(BJ) against ωB97M-V": {"on_each_member's_sign": {"agree": 3, "disagree": 0}, "on_each_pair's_order": {"agree": 3, "disagree": 0}, "mean_difference": -0.0133, "mean_absolute_difference_as_percent_of_the_mean_size": 0.2, "mean_absolute_difference_in_changes_between_members_as_percent_of_their_mean_size": 2.4}, "CCSD(T) against ωB97M-V": {"on_each_member's_sign": {"agree": 3, "disagree": 0}, "on_each_pair's_order": {"agree": 3, "disagree": 0}, "mean_difference": 0.0767, "mean_absolute_difference_as_percent_of_the_mean_size": 0.9, "mean_absolute_difference_in_changes_between_members_as_percent_of_their_mean_size": 4.9}}}, {"quantity": "the adiabatic ionisation energy, in eV", "methods_and_checks": ["Single points in PySCF, in a triple-zeta basis with diffuse functions (quadruple zeta for CCSD(T)), on ωB97X-D3(BJ) structures, with a shared spin–orbit shift and, unless the value is vertical, zero-point energy. A member may never have been made. Each ion has the lowest form that any start reached. Other isomers weren't searched for, and may lie lower. The check that follows covers only the members that are marked as within it. On 34 measured adiabatic ionisation energies of main-group molecules (mostly small hydrides, halides and alkyls, and none of Ga, In, Sn or Zn), ωB97M-V is off by a mean of 0.16 eV (1.6%), which passes the limit of 3% that was set beforehand, as do its trends."], "members": [{"member": "SiH3(NHtBu)", "ωB97M-V": 8.34, "PBE0-D3(BJ)": 8.16, "r²SCAN-D4": 8.08, "B2GP-PLYP-D3(BJ)": 8.31, "CCSD(T)": 8.41}, {"member": "GeH3(NHtBu)", "ωB97M-V": 7.98, "PBE0-D3(BJ)": 7.82, "r²SCAN-D4": 7.75, "B2GP-PLYP-D3(BJ)": 7.97, "CCSD(T)": 8.08}, {"member": "SnH3(NHtBu)", "ωB97M-V": 7.76, "PBE0-D3(BJ)": 7.6, "r²SCAN-D4": 7.53, "B2GP-PLYP-D3(BJ)": 7.75, "CCSD(T)": 7.85}], "agreement": {"margin": 0.05, "all methods": {"on_each_member's_sign": {"agree": 3, "disagree": 0}, "on_each_pair's_order": {"agree": 3, "disagree": 0}}, "PBE0-D3(BJ) against ωB97M-V": {"on_each_member's_sign": {"agree": 3, "disagree": 0}, "on_each_pair's_order": {"agree": 3, "disagree": 0}, "mean_difference": -0.167, "mean_absolute_difference_as_percent_of_the_mean_size": 2.1, "mean_absolute_difference_in_changes_between_members_as_percent_of_their_mean_size": 3.4}, "r²SCAN-D4 against ωB97M-V": {"on_each_member's_sign": {"agree": 3, "disagree": 0}, "on_each_pair's_order": {"agree": 3, "disagree": 0}, "mean_difference": -0.24, "mean_absolute_difference_as_percent_of_the_mean_size": 3.0, "mean_absolute_difference_in_changes_between_members_as_percent_of_their_mean_size": 5.2}, "B2GP-PLYP-D3(BJ) against ωB97M-V": {"on_each_member's_sign": {"agree": 3, "disagree": 0}, "on_each_pair's_order": {"agree": 3, "disagree": 0}, "mean_difference": -0.0167, "mean_absolute_difference_as_percent_of_the_mean_size": 0.2, "mean_absolute_difference_in_changes_between_members_as_percent_of_their_mean_size": 3.4}, "CCSD(T) against ωB97M-V": {"on_each_member's_sign": {"agree": 3, "disagree": 0}, "on_each_pair's_order": {"agree": 3, "disagree": 0}, "mean_difference": 0.0867, "mean_absolute_difference_as_percent_of_the_mean_size": 1.1, "mean_absolute_difference_in_changes_between_members_as_percent_of_their_mean_size": 5.2}}}, {"quantity": "the peak of the total cross section for ionisation by electrons, in Å²", "methods_and_checks": ["The binary-encounter-Bethe (BEB) model, on PySCF's Hartree–Fock orbitals with its threshold moved to DFT's ionisation energy, or on G₀W₀'s levels from ωB97X-D3(BJ). Both have core potentials beyond Ne. On 13 measured peak cross sections of main-group molecules (etchants, CO2 and halides of Si, Ga, Ge and Sn), BEB on Hartree–Fock's levels is off by a mean of 1.54 Å² (20.6%), and it misses the limits that were set beforehand (20% in values, 50% in their differences, and 85% of those with the right sign). On those 13, BEB on G₀W₀'s levels is off by 22.7%, and misses the limits too. On 7 more (alcohols, oxides of nitrogen and C2H2), which are too few to judge, the two are off by 12.5% and 20.6%, or 16.1% and 19.5% with a rough value for SiMe4."], "members": [{"member": "SiH3(NHtBu)", "BEB on Hartree–Fock's levels": 16.8, "BEB on G₀W₀'s levels": 18.5}, {"member": "GeH3(NHtBu)", "BEB on Hartree–Fock's levels": 17.2, "BEB on G₀W₀'s levels": 18.9}, {"member": "SnH3(NHtBu)", "BEB on Hartree–Fock's levels": 17.8, "BEB on G₀W₀'s levels": 19.6}], "agreement": {"BEB on G₀W₀'s levels against BEB on Hartree–Fock's levels": {"on_each_member's_sign": {"agree": 3, "disagree": 0}, "on_each_pair's_order": {"agree": 3, "disagree": 0}, "mean_difference": 1.73, "mean_absolute_difference_as_percent_of_the_mean_size": 10.0, "mean_absolute_difference_in_changes_between_members_as_percent_of_their_mean_size": 10.0}}}, {"quantity": "the mean static electronic polarisability, in Å³", "methods_and_checks": ["ωB97M-V without its VV10 term, in PySCF, with all electrons in x2c-TZVPPall and diffuse functions. The polarisability is the electronic part alone, from the dipole in small static fields. The check that follows covers only the members that are marked as within it. On 16 measured polarisabilities (of hydrides, halides, three metallocenes and OsO4), ωB97M-V is off by a mean of 0.31 Å³ (3.6%), which passes the limit of 6% that was set beforehand, as do its trends."], "members": [{"member": "SiH3(NHtBu)", "ωB97M-V": 12.9}, {"member": "GeH3(NHtBu)", "ωB97M-V": 13.6}, {"member": "SnH3(NHtBu)", "ωB97M-V": 14.9}]}]}